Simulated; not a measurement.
{"formula": "Mg8AuSn2", "space_group": "Immm", "property": "orbital make-up of the electronic states", "method": {"name": "r²SCAN, with Löwdin's projections of the states", "program": "our DFT code", "known_error": "In our tests on 61 crystals, our DFT code and VASP agreed within 0.05 eV on a centre and 1 point on a share nine times in ten, but another choice of orbitals often changes a share by 10 to 60% of itself, and typically moves a centre by 0.1 eV, or by 0.3 for an early metal's d and 0.7 for a metal's p."}, "notes": ["Our DFT code projects the states on free atoms' orbitals, made orthogonal by Löwdin's method, and our own script averages over energy, so counts and shares are approximate.", "A shell's centre is the mean energy of the middle 80% of its filled states, over all its element's atoms, and its marks are the means around their 10% and 90% points. Its count includes its share of the bonds, so a formally empty shell has one too.", "Energies are from the Fermi level, and states are counted down to −12 eV, or −17 for Sn 5s and Sn 5p. A shell may have gaps between its marks, so its centre is a mean and needn't be a level. Weight in a distant band can pull a mark far out, and the centre too.", "Densities of states are of both spins, and are converged to about 5%, except beside narrow peaks and in dips. Those at the Fermi level are averaged over about 0.1 eV, so beside a steep edge they take in its tail.", "These states are calculated without spin–orbit coupling, which would split Au 5d and Sn 5p."], "caution": "Some of these results are doubtful; see the notes after them.", "structure": {"cell": {"a": 4.926, "b": 6.686, "c": 14.626}, "sites": [["Mg", "4g", 0, 0.234, 0], ["Mg", "4i", 0, 0, 0.1817], ["Mg", "8l", 0, 0.2433, 0.3624], ["Au", "2b", 0, 0.5, 0.5], ["Sn", "4j", 0.5, 0, 0.3206]], "relaxed_in": "r²SCAN", "starting_structure": "a calculated one from the Alexandria database"}, "values": {"filled_shells": {"Au 5d": {"electrons_per_atom": 9.8, "centre_eV": -5.44, "lower_mark_eV": -5.7, "upper_mark_eV": -4.9}, "Sn 5s": {"electrons_per_atom": 1.8, "centre_eV": -7.81, "lower_mark_eV": -9.2, "upper_mark_eV": -3.4}, "Sn 5p": {"electrons_per_atom": 4.4, "centre_eV": -2.98, "lower_mark_eV": -5.2, "upper_mark_eV": -0.9}}, "states_at_the_fermi_level_per_eV_per_atom": 0.24, "mean_states_per_eV_per_atom_in_ranges_from_the_fermi_level": {"−1.5 to 0 eV": 0.31, "−0.3 to 0 eV": 0.27, "0 to 0.3 eV": 0.24, "0 to 1.5 eV": 0.36}, "shares_at_the_fermi_level_percent": {"Sn 5p": 21, "Sn 5s": 2, "Au 5d": 1, "the rest": 76}, "states_at_the_fermi_level_per_eV_per_atom_of_its_element": {"Au 5d": 0.032, "Sn 5s": 0.025, "Sn 5p": 0.28}}, "ground_state": {"method": "r²SCAN", "program": "our DFT code", "energy_above_hull_meV_per_atom": 86, "magnetic_order": "none"}, "notes_on_the_results": {"notes": ["Within 1.5 eV of the Fermi level the density of states, per eV and atom and averaged over about 0.1 eV, is highest (0.50) at +1.35 eV. Within 1.5 eV of the Fermi level it is lowest (0.23) at +0.05 eV.", "The rest of the states lies in shells that aren't named, such as most elements' outer s, or in no orbital, as between the atoms. At the Fermi level it is so large that the named shells are a poor description. Most metals' empty p shells aren't projected on, so their neighbours' counts and shares take in part of that weight.", "The remaining notes are on the crystal's structure and ground state.", "The crystal's relaxation began in space group C2/m with 11 atoms in the primitive cell, and ended within 0.03 Å of the higher symmetry of space group Immm."]}, "run_times": {"this_property": ["Our DFT code, r²SCAN single point with density of states (11 atoms, 384 k-points, 2,156-point k-mesh for the density of states): 56 s on 16 vCPUs (AMD EPYC)."]}}